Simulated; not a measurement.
{"formula": "Ba3SrIrO6", "space_group": "R-3c", "property": "electronic permittivity and Born charges", "method": {"name": "HSE06 perturbation theory, with the ions held, on the structure from r²SCAN, in its magnetic order and averaged over that order's domains", "program": "dft", "known_error": "In our tests of HSE06 on 15 magnetic insulators, beside four in which it gave no value or didn't finish, the electronic permittivity was typically 6% from the measured one, and no crystal's mean error was much over 10%, except in two compounds of Eu, whose values were 20 and 51% too high, but no tested crystal had a moment on a 4d or 5d metal."}, "notes": ["The indices and the reflectance, at normal incidence, hold well below the gap and above the vibrations, and the polarisability is by Clausius and Mossotti's relation. A single permittivity is a mean over directions, and the single index and the reflectance follow from the mean electronic permittivity. The principal indices are listed lowest first, and the birefringence is their spread.", "Tensors have x along a and y in the plane of a and b, and a Born tensor is that of the atom at its site's listed position, with a row for each direction of the field.", "The structure's stability wasn't tested in HSE06.", "The values leave out spin–orbit coupling.", "The remaining notes are on the crystal's structure and ground state.", "The magnetic orders were compared without spin–orbit coupling, which is strong on Ir, and can change which is lowest.", "r²SCAN can choose the wrong magnetic order, or give one to a crystal that really has none."], "caution": "Some of these results are doubtful; see the notes after them.", "values": {"electronic_permittivity": 4.33, "refractive_index": 2.08, "principal_refractive_indices": [2.07, 2.07, 2.103], "birefringence": 0.033, "reflectance_below_the_gap": 0.123, "electronic_polarisability_Å3_per_formula_unit": 23.2, "electronic_permittivity_tensor": [[4.29, 0, 0], [0, 4.29, 0], [0, 0, 4.42]], "born_charges_e": [{"site": "Ba", "mean": 2.83, "tensor": [[2.75, 0, 0], [0, 3.22, 0.63], [0, 0.54, 2.53]]}, {"site": "Sr", "mean": 2.47, "tensor": [[1.69, 0, 0], [0, 1.69, 0], [0, 0, 4.03]]}, {"site": "Ir", "mean": 3.01, "tensor": [[3.07, -0.01, 0], [0.01, 3.07, 0], [0, 0, 2.87]]}, {"site": "O", "mean": -2.33, "tensor": [[-1.98, 0.43, -0.36], [0.38, -2.6, 0.71], [-0.32, 0.65, -2.42]]}]}, "structure": {"cell": {"a": 10.271, "c": 12.127}, "sites": [["Ba", "18e", 0.3638, 0, 0.25], ["Sr", "6a", 0, 0, 0.25], ["Ir", "6b", 0, 0, 0], ["O", "36f", 0.0198, 0.1721, 0.4]], "relaxed_in": "r²SCAN", "starting_structure": "a guess, made by putting other elements into another crystal's structure, and relaxing or resizing it with learned potentials"}, "ground_state": {"method": "r²SCAN", "program": "dft", "energy_above_hull_meV_per_atom": 0, "magnetic_order": "ferromagnetic", "kind_of_order_is_decided_in_this_method": false}, "notes_on_the_results": {"notes": ["Where the gap without exact exchange is narrow or closed, as it is here, HSE06's electronic permittivity can be far off.", "The remaining notes are on the crystal's structure and ground state.", "The magnetic order is undecided, since the lowest states are too close to rank with confidence.", "A distortion to a lower symmetry strains the crystal by up to 0.7% and shifts atoms by up to 0.04 Å, which is averaged out in the structure that is given.", "Without a U, the gap in r²SCAN of a compound with moments on an open d shell can be several times too narrow."]}, "run_times": {"this_property": ["HSE06 single point (22 atoms, 24 k-points, spin-polarised): 62 s on 16 vCPUs (AMD EPYC).", "HSE06 DFPT permittivity and Born charges with their ground state (22 atoms, 24 k-points, further k-points of its own for the field's response, spin-polarised): 8.4 min on 32 vCPUs (AMD EPYC).", "Together these used 4.8 vCPU-hours."]}}